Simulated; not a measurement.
{"series": "Wet etching by HF, with 3 further water molecules: SiF–NHSiH₃, with F or NHSiH₃ on the centre", "what_changes": "the number of NHSiH₃ groups on the centre", "about": "These values are gathered from the members' own records, and the series may have further members that aren't given here. A pair of members is compared in the methods that have both. The methods disagree on it if two put it in opposite orders, each by more than any stated margin, and it's otherwise too close to tell if one is within that margin. Signs are counted likewise. A percentage is null where the mean size is within the margin. Agreement between methods doesn't show that they're right.", "quantities": [{"quantity": "the free-energy barrier at 25 °C, in kJ/mol, as the largest rise from the separate reactants, their complex or an intermediate", "methods_and_checks": ["Each cluster is a free molecule, whose name gives the bond that breaks after a dash, or as atoms 1 and 2 of its SMILES, and one step's rate isn't a film's etch rate. The functionals' values are def2-TZVPD single points by PySCF 2.15.1, in SMD water unless another continuum is named, on B3LYP-D4's structures, which a learned potential proposed, and with B3LYP-D4's vibrations. Any CCSD(T) is Psi4 1.11's DLPNO, with MP2's correction to the basis limit and ωB97M-V's solvation. The separate reactants are the cluster alone, and the etchant with its waters, each at 1 mol/L but for water, which is pure. Every method's barrier is along the path whose top is the lowest found by ωB97M-V, though it may start from a minimum beside that path, and every method's highest free energy is on that same path, which needn't be the lowest by the other methods. These calculations missed their check against measurements. ωB97M-V's barriers are 13 kJ/mol (17%) off on average for molecules in water, and order 49 of 53 clearly different pairs rightly, but its differences are about as far off as the measured ones are large. Against films' etch rates it's 27 kJ/mol (30%) off for Si, Ge and their compounds, and 44 (54%) too low for metals' oxides. It orders only 24 of 35 clear pairs of films rightly, and wrongly makes nitride faster than silica in dilute HF, and Ge slower than Si in H₂O₂."], "members": [{"member": "SiF₃–NHSiH₃", "note": "Associative.", "ωB97M-V": 45.7, "PBE0-D3(BJ)": 41.4, "r²SCAN-D4": 40.6, "LC-ωPBE-D3(BJ)": 47.4, "CCSD(T)": 47.2, "ωB97M-V in C-PCM": 54.7}, {"member": "Si(NHSiH₃)F₂–NHSiH₃", "note": "Associative.", "ωB97M-V": 40.1, "PBE0-D3(BJ)": 42.9, "r²SCAN-D4": 33.5, "LC-ωPBE-D3(BJ)": 43.0, "ωB97M-V in C-PCM": 48.0}, {"member": "Si(NHSiH₃)₂F–NHSiH₃", "note": "Associative.", "ωB97M-V": 48.0, "PBE0-D3(BJ)": 51.3, "r²SCAN-D4": 41.3, "LC-ωPBE-D3(BJ)": 52.4, "CCSD(T)": 57.2, "ωB97M-V in C-PCM": 56.0}], "agreement": {"margin": 4.0, "all methods": {"on_each_member's_sign": {"agree": 3, "disagree": 0}, "on_each_pair's_order": {"agree": 1, "disagree": 0, "too_close_to_tell": 2}}, "PBE0-D3(BJ) against ωB97M-V": {"on_each_member's_sign": {"agree": 3, "disagree": 0}, "on_each_pair's_order": {"agree": 1, "disagree": 0, "too_close_to_tell": 2}, "mean_difference": 0.6, "mean_absolute_difference_as_percent_of_the_mean_size": 7.8, "mean_absolute_difference_in_changes_between_members_as_percent_of_their_mean_size": 96.2}, "r²SCAN-D4 against ωB97M-V": {"on_each_member's_sign": {"agree": 3, "disagree": 0}, "on_each_pair's_order": {"agree": 2, "disagree": 0, "too_close_to_tell": 1}, "mean_difference": -6.13, "mean_absolute_difference_as_percent_of_the_mean_size": 13.8, "mean_absolute_difference_in_changes_between_members_as_percent_of_their_mean_size": 20.3}, "LC-ωPBE-D3(BJ) against ωB97M-V": {"on_each_member's_sign": {"agree": 3, "disagree": 0}, "on_each_pair's_order": {"agree": 2, "disagree": 0, "too_close_to_tell": 1}, "mean_difference": 3.0, "mean_absolute_difference_as_percent_of_the_mean_size": 6.7, "mean_absolute_difference_in_changes_between_members_as_percent_of_their_mean_size": 34.2}, "ωB97M-V in C-PCM against ωB97M-V": {"on_each_member's_sign": {"agree": 3, "disagree": 0}, "on_each_pair's_order": {"agree": 2, "disagree": 0, "too_close_to_tell": 1}, "mean_difference": 8.3, "mean_absolute_difference_as_percent_of_the_mean_size": 18.6, "mean_absolute_difference_in_changes_between_members_as_percent_of_their_mean_size": 13.9}, "CCSD(T) against ωB97M-V": {"on_each_member's_sign": {"agree": 2, "disagree": 0}, "on_each_pair's_order": {"agree": 0, "disagree": 0, "too_close_to_tell": 1}, "mean_difference": 5.35, "mean_absolute_difference_as_percent_of_the_mean_size": 11.4, "mean_absolute_difference_in_changes_between_members_as_percent_of_their_mean_size": null}}}, {"quantity": "the path's highest free energy above the separate reactants at 25 °C, in kJ/mol", "methods_and_checks": ["Each cluster is a free molecule, whose name gives the bond that breaks after a dash, or as atoms 1 and 2 of its SMILES, and one step's rate isn't a film's etch rate. The functionals' values are def2-TZVPD single points by PySCF 2.15.1, in SMD water unless another continuum is named, on B3LYP-D4's structures, which a learned potential proposed, and with B3LYP-D4's vibrations. Any CCSD(T) is Psi4 1.11's DLPNO, with MP2's correction to the basis limit and ωB97M-V's solvation. The separate reactants are the cluster alone, and the etchant with its waters, each at 1 mol/L but for water, which is pure. Every method's barrier is along the path whose top is the lowest found by ωB97M-V, though it may start from a minimum beside that path, and every method's highest free energy is on that same path, which needn't be the lowest by the other methods. These calculations missed their check against measurements. ωB97M-V's barriers are 13 kJ/mol (17%) off on average for molecules in water, and order 49 of 53 clearly different pairs rightly, but its differences are about as far off as the measured ones are large. Against films' etch rates it's 27 kJ/mol (30%) off for Si, Ge and their compounds, and 44 (54%) too low for metals' oxides. It orders only 24 of 35 clear pairs of films rightly, and wrongly makes nitride faster than silica in dilute HF, and Ge slower than Si in H₂O₂."], "members": [{"member": "SiF₃–NHSiH₃", "ωB97M-V": 33.0, "PBE0-D3(BJ)": 34.3, "r²SCAN-D4": 27.2, "LC-ωPBE-D3(BJ)": 34.9, "CCSD(T)": 41.8, "ωB97M-V in C-PCM": 37.8}, {"member": "Si(NHSiH₃)F₂–NHSiH₃", "ωB97M-V": 40.1, "PBE0-D3(BJ)": 42.9, "r²SCAN-D4": 33.5, "LC-ωPBE-D3(BJ)": 43.0, "ωB97M-V in C-PCM": 48.0}, {"member": "Si(NHSiH₃)₂F–NHSiH₃", "ωB97M-V": 48.0, "PBE0-D3(BJ)": 51.3, "r²SCAN-D4": 41.3, "LC-ωPBE-D3(BJ)": 52.4, "CCSD(T)": 57.2, "ωB97M-V in C-PCM": 56.0}], "agreement": {"margin": 4.0, "all methods": {"on_each_member's_sign": {"agree": 3, "disagree": 0}, "on_each_pair's_order": {"agree": 3, "disagree": 0}}, "PBE0-D3(BJ) against ωB97M-V": {"on_each_member's_sign": {"agree": 3, "disagree": 0}, "on_each_pair's_order": {"agree": 3, "disagree": 0}, "mean_difference": 2.47, "mean_absolute_difference_as_percent_of_the_mean_size": 6.1, "mean_absolute_difference_in_changes_between_members_as_percent_of_their_mean_size": 13.3}, "r²SCAN-D4 against ωB97M-V": {"on_each_member's_sign": {"agree": 3, "disagree": 0}, "on_each_pair's_order": {"agree": 3, "disagree": 0}, "mean_difference": -6.37, "mean_absolute_difference_as_percent_of_the_mean_size": 15.8, "mean_absolute_difference_in_changes_between_members_as_percent_of_their_mean_size": 6.0}, "LC-ωPBE-D3(BJ) against ωB97M-V": {"on_each_member's_sign": {"agree": 3, "disagree": 0}, "on_each_pair's_order": {"agree": 3, "disagree": 0}, "mean_difference": 3.07, "mean_absolute_difference_as_percent_of_the_mean_size": 7.6, "mean_absolute_difference_in_changes_between_members_as_percent_of_their_mean_size": 16.7}, "ωB97M-V in C-PCM against ωB97M-V": {"on_each_member's_sign": {"agree": 3, "disagree": 0}, "on_each_pair's_order": {"agree": 3, "disagree": 0}, "mean_difference": 6.9, "mean_absolute_difference_as_percent_of_the_mean_size": 17.1, "mean_absolute_difference_in_changes_between_members_as_percent_of_their_mean_size": 21.3}, "CCSD(T) against ωB97M-V": {"on_each_member's_sign": {"agree": 2, "disagree": 0}, "on_each_pair's_order": {"agree": 1, "disagree": 0}, "mean_difference": 9.0, "mean_absolute_difference_as_percent_of_the_mean_size": 22.2, "mean_absolute_difference_in_changes_between_members_as_percent_of_their_mean_size": 2.7}}}, {"quantity": "the free energy of the whole reaction with the neutral reagent, between separate molecules with no explicit water at 25 °C, in kJ/mol", "methods_and_checks": ["Each cluster is a free molecule, whose name gives the bond that breaks after a dash, or as atoms 1 and 2 of its SMILES, and one step's rate isn't a film's etch rate. The functionals' values are def2-TZVPD single points by PySCF 2.15.1, in SMD water unless another continuum is named, on B3LYP-D4's structures, which a learned potential proposed, and with B3LYP-D4's vibrations. Any CCSD(T) is Psi4 1.11's DLPNO, with MP2's correction to the basis limit and ωB97M-V's solvation. The separate reactants are the cluster alone, and the etchant with its waters, each at 1 mol/L but for water, which is pure.", "Against eight measured equilibria, ωB97M-V's net reactions are 28 kJ/mol (109%) too favourable for the four in which HF replaces a borate's OH, and 6 (47%) off on average for the rest.", "Against the NBS tables (Wagman et al., J. Phys. Chem. Ref. Data 11, Suppl. 2, 1982), ωB97M-V in SMD hydrates a lone HF 14 kJ/mol (43%) too weakly, and a water 4 kJ/mol (16%) too strongly, which by itself makes the side with HF too high."], "members": [{"member": "SiF₃–NHSiH₃", "ωB97M-V": -42.2, "PBE0-D3(BJ)": -39.2, "r²SCAN-D4": -49.1, "LC-ωPBE-D3(BJ)": -36.0, "CCSD(T)": -45.0, "ωB97M-V in C-PCM": -45.2}, {"member": "Si(NHSiH₃)F₂–NHSiH₃", "ωB97M-V": -54.6, "PBE0-D3(BJ)": -50.3, "r²SCAN-D4": -60.8, "LC-ωPBE-D3(BJ)": -46.9, "CCSD(T)": -56.7, "ωB97M-V in C-PCM": -57.0}, {"member": "Si(NHSiH₃)₂F–NHSiH₃", "ωB97M-V": -67.5, "PBE0-D3(BJ)": -61.6, "r²SCAN-D4": -72.6, "LC-ωPBE-D3(BJ)": -59.2, "CCSD(T)": -67.9, "ωB97M-V in C-PCM": -68.1}], "agreement": {"margin": 4.0, "all methods": {"on_each_member's_sign": {"agree": 3, "disagree": 0}, "on_each_pair's_order": {"agree": 3, "disagree": 0}}, "PBE0-D3(BJ) against ωB97M-V": {"on_each_member's_sign": {"agree": 3, "disagree": 0}, "on_each_pair's_order": {"agree": 3, "disagree": 0}, "mean_difference": 4.4, "mean_absolute_difference_as_percent_of_the_mean_size": 8.0, "mean_absolute_difference_in_changes_between_members_as_percent_of_their_mean_size": 11.5}, "r²SCAN-D4 against ωB97M-V": {"on_each_member's_sign": {"agree": 3, "disagree": 0}, "on_each_pair's_order": {"agree": 3, "disagree": 0}, "mean_difference": -6.07, "mean_absolute_difference_as_percent_of_the_mean_size": 11.1, "mean_absolute_difference_in_changes_between_members_as_percent_of_their_mean_size": 7.1}, "LC-ωPBE-D3(BJ) against ωB97M-V": {"on_each_member's_sign": {"agree": 3, "disagree": 0}, "on_each_pair's_order": {"agree": 3, "disagree": 0}, "mean_difference": 7.4, "mean_absolute_difference_as_percent_of_the_mean_size": 13.5, "mean_absolute_difference_in_changes_between_members_as_percent_of_their_mean_size": 8.3}, "CCSD(T) against ωB97M-V": {"on_each_member's_sign": {"agree": 3, "disagree": 0}, "on_each_pair's_order": {"agree": 3, "disagree": 0}, "mean_difference": -1.77, "mean_absolute_difference_as_percent_of_the_mean_size": 3.2, "mean_absolute_difference_in_changes_between_members_as_percent_of_their_mean_size": 9.5}, "ωB97M-V in C-PCM against ωB97M-V": {"on_each_member's_sign": {"agree": 3, "disagree": 0}, "on_each_pair's_order": {"agree": 3, "disagree": 0}, "mean_difference": -2.0, "mean_absolute_difference_as_percent_of_the_mean_size": 3.7, "mean_absolute_difference_in_changes_between_members_as_percent_of_their_mean_size": 9.5}}}]}